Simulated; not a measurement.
{"series": "Binding of H₃SiO₄⁻, to give M(III) with 1 × silicate, at a net charge of +2", "what_changes": "the element M", "about": "These values are gathered from the members' own records, and the series may have further members that aren't given here. A pair of members is compared in the methods that have both. The methods disagree on it if two put it in opposite orders, each by more than any stated margin, and it's otherwise too close to tell if one is within that margin. Signs are counted likewise. A percentage is null where the mean size is within the margin. Agreement between methods doesn't show that they're right.", "quantities": [{"quantity": "log₁₀ K of binding, with 12 outer waters", "methods_and_checks": ["Single points in def2-TZVPD and SMD water, with any CCSD(T) in a local approximation (DLPNO) and near its basis limit, on B3LYP-D4's structures and vibrations of the lowest forms that a learned potential proposed, at 25 °C. Any CCSD(T) has ωB97M-V's outer waters. All methods share their arrangements, which scatter by about 6 kJ/mol a solute, so small differences between members may be chance. Against 553 binding constants that were measured, or follow from measured constants, ωB97M-V's values with 12 outer waters were 2.5 powers of ten off on average (50% of their mean size), with a mean error of +1.8. The other methods' average misses were: PBE0-D3(BJ) 3.3, r²SCAN-D4 2.9, CCSD(T) 2.5 (on 131). Between like-charged cases that differ only in the ion or the ligand, the 2741 changes were off by 67% of their measured mean size, and 92% of the 1754 of a power of ten or more had the right sign. Within one oxidation state, the 2708 changes were off by 67% of their measured mean size, and 92% of the 1736 of a power of ten or more had the right sign. The check of ωB97M-V, whose marks were 2 powers of ten, 50% and 85%, was missed."], "members": [{"member": "Al", "note": "[Al(H₂O)₆]³⁺ + H₃SiO₄⁻ ⇌ [Al(H₃SiO₄)(H₂O)₅]²⁺ + H₂O.", "ωB97M-V": 5.1, "PBE0-D3(BJ)": 4.3, "r²SCAN-D4": 3.1, "CCSD(T)": 5.0}, {"member": "Sc", "note": "[Sc(H₂O)₇]³⁺ + H₃SiO₄⁻ ⇌ [Sc(H₃SiO₄)(H₂O)₅]²⁺ + 2 H₂O.", "ωB97M-V": 7.5, "PBE0-D3(BJ)": 9.2, "r²SCAN-D4": 6.5, "CCSD(T)": 8.5}, {"member": "Ti", "note": "[Ti(H₂O)₆]³⁺ + H₃SiO₄⁻ ⇌ [Ti(H₃SiO₄)(H₂O)₅]²⁺ + H₂O.", "ωB97M-V": 10.0, "PBE0-D3(BJ)": 8.5, "r²SCAN-D4": 7.9}, {"member": "V", "note": "[V(H₂O)₆]³⁺ + H₃SiO₄⁻ ⇌ [V(H₃SiO₄)(H₂O)₅]²⁺ + H₂O.", "ωB97M-V": 6.7, "PBE0-D3(BJ)": 5.9, "r²SCAN-D4": 5.6}, {"member": "Cr", "note": "[Cr(H₂O)₆]³⁺ + H₃SiO₄⁻ ⇌ [Cr(H₃SiO₄)(H₂O)₅]²⁺ + H₂O.", "ωB97M-V": 6.4, "PBE0-D3(BJ)": 5.2, "r²SCAN-D4": 4.4}, {"member": "Mn", "note": "[Mn(H₂O)₆]³⁺ + H₃SiO₄⁻ ⇌ [Mn(H₃SiO₄)(H₂O)₅]²⁺ + H₂O.", "ωB97M-V": 13.0, "PBE0-D3(BJ)": 12.0, "r²SCAN-D4": 11.2}, {"member": "Fe", "note": "[Fe(H₂O)₆]³⁺ + H₃SiO₄⁻ ⇌ [Fe(H₃SiO₄)(H₂O)₅]²⁺ + H₂O.", "ωB97M-V": 9.0, "PBE0-D3(BJ)": 8.4, "r²SCAN-D4": 8.3}, {"member": "Co", "note": "[Co(H₂O)₆]³⁺ + H₃SiO₄⁻ ⇌ [Co(H₃SiO₄)(H₂O)₅]²⁺ + H₂O.", "ωB97M-V": 6.4, "PBE0-D3(BJ)": 6.0, "r²SCAN-D4": 5.5, "CCSD(T)": 8.1}, {"member": "Ga", "note": "[Ga(H₂O)₆]³⁺ + H₃SiO₄⁻ ⇌ [Ga(H₃SiO₄)(H₂O)₅]²⁺ + H₂O.", "ωB97M-V": 6.9, "PBE0-D3(BJ)": 6.5, "r²SCAN-D4": 5.6, "CCSD(T)": 7.7}, {"member": "Y", "note": "[Y(H₂O)₈]³⁺ + H₃SiO₄⁻ ⇌ [Y(H₃SiO₄)(H₂O)₇]²⁺ + H₂O.", "ωB97M-V": 3.0, "PBE0-D3(BJ)": 4.1, "r²SCAN-D4": 2.8}, {"member": "Mo", "note": "[Mo(H₂O)₆]³⁺ + H₃SiO₄⁻ ⇌ [Mo(H₃SiO₄)(H₂O)₅]²⁺ + H₂O.", "ωB97M-V": 6.3, "PBE0-D3(BJ)": 6.0, "r²SCAN-D4": 4.7}, {"member": "In", "note": "[In(H₂O)₆]³⁺ + H₃SiO₄⁻ ⇌ [In(H₃SiO₄)(H₂O)₅]²⁺ + H₂O.", "ωB97M-V": 6.2, "PBE0-D3(BJ)": 4.9, "r²SCAN-D4": 4.2, "CCSD(T)": 7.0}, {"member": "La", "note": "[La(H₂O)₉]³⁺ + H₃SiO₄⁻ ⇌ [La(H₃SiO₄)(H₂O)₇]²⁺ + 2 H₂O.", "ωB97M-V": 1.9, "PBE0-D3(BJ)": 3.9, "r²SCAN-D4": 1.5}, {"member": "Ce", "note": "[Ce(H₂O)₈]³⁺ + H₃SiO₄⁻ ⇌ [Ce(H₃SiO₄)(H₂O)₇]²⁺ + H₂O.", "ωB97M-V": 5.0, "PBE0-D3(BJ)": 5.1, "r²SCAN-D4": 4.5}, {"member": "Bi", "note": "[Bi(H₂O)₈]³⁺ + H₃SiO₄⁻ ⇌ [Bi(H₃SiO₄)(H₂O)₇]²⁺ + H₂O.", "ωB97M-V": 6.1, "PBE0-D3(BJ)": 5.5, "r²SCAN-D4": 4.4}], "agreement": {"margin": 0.5, "all methods": {"on_each_member's_sign": {"agree": 15, "disagree": 0}, "on_each_pair's_order": {"agree": 74, "disagree": 2, "too_close_to_tell": 29}}, "PBE0-D3(BJ) against ωB97M-V": {"on_each_member's_sign": {"agree": 15, "disagree": 0}, "on_each_pair's_order": {"agree": 76, "disagree": 2, "too_close_to_tell": 27}, "mean_difference": -0.267, "mean_absolute_difference_as_percent_of_the_mean_size": 13.9, "mean_absolute_difference_in_changes_between_members_as_percent_of_their_mean_size": 39.9}, "r²SCAN-D4 against ωB97M-V": {"on_each_member's_sign": {"agree": 15, "disagree": 0}, "on_each_pair's_order": {"agree": 81, "disagree": 0, "too_close_to_tell": 24}, "mean_difference": -1.29, "mean_absolute_difference_as_percent_of_the_mean_size": 19.4, "mean_absolute_difference_in_changes_between_members_as_percent_of_their_mean_size": 26.3}, "CCSD(T) against ωB97M-V": {"on_each_member's_sign": {"agree": 5, "disagree": 0}, "on_each_pair's_order": {"agree": 7, "disagree": 0, "too_close_to_tell": 3}, "mean_difference": 0.84, "mean_absolute_difference_as_percent_of_the_mean_size": 13.7, "mean_absolute_difference_in_changes_between_members_as_percent_of_their_mean_size": 69.1}}}, {"quantity": "log₁₀ K of binding, with no outer waters", "methods_and_checks": ["Single points in def2-TZVPD and SMD water, with any CCSD(T) in a local approximation (DLPNO) and near its basis limit, on B3LYP-D4's structures and vibrations of the lowest forms that a learned potential proposed, at 25 °C. Each species' form was chosen by ωB97M-V, allowing for outer waters, and so needn't be its lowest without them, or in another method. Against 553 binding constants that were measured, or follow from measured constants, ωB97M-V's values with no outer waters were 9.3 powers of ten off on average (185% of their mean size), with a mean error of +9.3. The other methods' average misses were: PBE0-D3(BJ) 10.0, r²SCAN-D4 10.1, LC-ωPBE-D3(BJ) 10.4, CCSD(T) 9.1 (on 188). Between like-charged cases that differ only in the ion or the ligand, the 2741 changes were off by 121% of their measured mean size, and 93% of the 1754 of a power of ten or more had the right sign. Within one oxidation state, the 2708 changes were off by 120% of their measured mean size, and 93% of the 1736 of a power of ten or more had the right sign. The check of ωB97M-V, whose marks were 2 powers of ten, 50% and 85%, was missed."], "members": [{"member": "Al", "note": "[Al(H₂O)₆]³⁺ + H₃SiO₄⁻ ⇌ [Al(H₃SiO₄)(H₂O)₅]²⁺ + H₂O.", "ωB97M-V": 19.7, "PBE0-D3(BJ)": 20.4, "r²SCAN-D4": 20.2, "LC-ωPBE-D3(BJ)": 20.1, "CCSD(T)": 19.6}, {"member": "Sc", "note": "[Sc(H₂O)₇]³⁺ + H₃SiO₄⁻ ⇌ [Sc(H₃SiO₄)(H₂O)₅]²⁺ + 2 H₂O.", "ωB97M-V": 19.6, "PBE0-D3(BJ)": 21.5, "r²SCAN-D4": 20.1, "LC-ωPBE-D3(BJ)": 21.4, "CCSD(T)": 20.6}, {"member": "Ti", "note": "[Ti(H₂O)₆]³⁺ + H₃SiO₄⁻ ⇌ [Ti(H₃SiO₄)(H₂O)₅]²⁺ + H₂O.", "ωB97M-V": 22.5, "PBE0-D3(BJ)": 23.6, "r²SCAN-D4": 23.9, "LC-ωPBE-D3(BJ)": 23.0}, {"member": "V", "note": "[V(H₂O)₆]³⁺ + H₃SiO₄⁻ ⇌ [V(H₃SiO₄)(H₂O)₅]²⁺ + H₂O.", "ωB97M-V": 20.9, "PBE0-D3(BJ)": 22.0, "r²SCAN-D4": 22.6, "LC-ωPBE-D3(BJ)": 21.4}, {"member": "Cr", "note": "[Cr(H₂O)₆]³⁺ + H₃SiO₄⁻ ⇌ [Cr(H₃SiO₄)(H₂O)₅]²⁺ + H₂O.", "ωB97M-V": 20.2, "PBE0-D3(BJ)": 21.3, "r²SCAN-D4": 21.5, "LC-ωPBE-D3(BJ)": 20.8}, {"member": "Mn", "note": "[Mn(H₂O)₆]³⁺ + H₃SiO₄⁻ ⇌ [Mn(H₃SiO₄)(H₂O)₅]²⁺ + H₂O.", "ωB97M-V": 26.6, "PBE0-D3(BJ)": 27.6, "r²SCAN-D4": 28.1, "LC-ωPBE-D3(BJ)": 27.1}, {"member": "Fe", "note": "[Fe(H₂O)₆]³⁺ + H₃SiO₄⁻ ⇌ [Fe(H₃SiO₄)(H₂O)₅]²⁺ + H₂O.", "ωB97M-V": 23.1, "PBE0-D3(BJ)": 24.2, "r²SCAN-D4": 24.9, "LC-ωPBE-D3(BJ)": 23.9}, {"member": "Co", "note": "[Co(H₂O)₆]³⁺ + H₃SiO₄⁻ ⇌ [Co(H₃SiO₄)(H₂O)₅]²⁺ + H₂O.", "ωB97M-V": 20.5, "PBE0-D3(BJ)": 21.7, "r²SCAN-D4": 21.9, "LC-ωPBE-D3(BJ)": 21.2, "CCSD(T)": 22.2}, {"member": "Ga", "note": "[Ga(H₂O)₆]³⁺ + H₃SiO₄⁻ ⇌ [Ga(H₃SiO₄)(H₂O)₅]²⁺ + H₂O.", "ωB97M-V": 19.6, "PBE0-D3(BJ)": 20.4, "r²SCAN-D4": 20.3, "LC-ωPBE-D3(BJ)": 20.0, "CCSD(T)": 20.5}, {"member": "Y", "note": "[Y(H₂O)₈]³⁺ + H₃SiO₄⁻ ⇌ [Y(H₃SiO₄)(H₂O)₇]²⁺ + H₂O.", "ωB97M-V": 11.9, "PBE0-D3(BJ)": 12.7, "r²SCAN-D4": 12.7, "LC-ωPBE-D3(BJ)": 12.1}, {"member": "Mo", "note": "[Mo(H₂O)₆]³⁺ + H₃SiO₄⁻ ⇌ [Mo(H₃SiO₄)(H₂O)₅]²⁺ + H₂O.", "ωB97M-V": 18.6, "PBE0-D3(BJ)": 19.8, "r²SCAN-D4": 19.8, "LC-ωPBE-D3(BJ)": 19.0}, {"member": "In", "note": "[In(H₂O)₆]³⁺ + H₃SiO₄⁻ ⇌ [In(H₃SiO₄)(H₂O)₅]²⁺ + H₂O.", "ωB97M-V": 17.2, "PBE0-D3(BJ)": 18.0, "r²SCAN-D4": 18.0, "LC-ωPBE-D3(BJ)": 17.5, "CCSD(T)": 18.0}, {"member": "La", "note": "[La(H₂O)₉]³⁺ + H₃SiO₄⁻ ⇌ [La(H₃SiO₄)(H₂O)₇]²⁺ + 2 H₂O.", "ωB97M-V": 8.6, "PBE0-D3(BJ)": 10.2, "r²SCAN-D4": 9.0, "LC-ωPBE-D3(BJ)": 9.7}, {"member": "Ce", "note": "[Ce(H₂O)₈]³⁺ + H₃SiO₄⁻ ⇌ [Ce(H₃SiO₄)(H₂O)₇]²⁺ + H₂O.", "ωB97M-V": 11.4, "PBE0-D3(BJ)": 12.3, "r²SCAN-D4": 12.7, "LC-ωPBE-D3(BJ)": 11.7}, {"member": "Bi", "note": "[Bi(H₂O)₈]³⁺ + H₃SiO₄⁻ ⇌ [Bi(H₃SiO₄)(H₂O)₇]²⁺ + H₂O.", "ωB97M-V": 16.2, "PBE0-D3(BJ)": 16.8, "r²SCAN-D4": 16.6, "LC-ωPBE-D3(BJ)": 16.7}], "agreement": {"margin": 0.5, "all methods": {"on_each_member's_sign": {"agree": 15, "disagree": 0}, "on_each_pair's_order": {"agree": 92, "disagree": 1, "too_close_to_tell": 12}}, "PBE0-D3(BJ) against ωB97M-V": {"on_each_member's_sign": {"agree": 15, "disagree": 0}, "on_each_pair's_order": {"agree": 95, "disagree": 0, "too_close_to_tell": 10}, "mean_difference": 1.06, "mean_absolute_difference_as_percent_of_the_mean_size": 5.7, "mean_absolute_difference_in_changes_between_members_as_percent_of_their_mean_size": 6.9}, "r²SCAN-D4 against ωB97M-V": {"on_each_member's_sign": {"agree": 15, "disagree": 0}, "on_each_pair's_order": {"agree": 95, "disagree": 0, "too_close_to_tell": 10}, "mean_difference": 1.05, "mean_absolute_difference_as_percent_of_the_mean_size": 5.7, "mean_absolute_difference_in_changes_between_members_as_percent_of_their_mean_size": 10.6}, "LC-ωPBE-D3(BJ) against ωB97M-V": {"on_each_member's_sign": {"agree": 15, "disagree": 0}, "on_each_pair's_order": {"agree": 95, "disagree": 1, "too_close_to_tell": 9}, "mean_difference": 0.6, "mean_absolute_difference_as_percent_of_the_mean_size": 3.3, "mean_absolute_difference_in_changes_between_members_as_percent_of_their_mean_size": 7.3}, "CCSD(T) against ωB97M-V": {"on_each_member's_sign": {"agree": 5, "disagree": 0}, "on_each_pair's_order": {"agree": 7, "disagree": 0, "too_close_to_tell": 3}, "mean_difference": 0.86, "mean_absolute_difference_as_percent_of_the_mean_size": 4.7, "mean_absolute_difference_in_changes_between_members_as_percent_of_their_mean_size": 56.7}}}, {"quantity": "the product's shortest bond from the centre to that ligand, in Å", "methods_and_checks": ["B3LYP-D4 in C-PCM water, with no outer waters. Each species' form was chosen by ωB97M-V, allowing for outer waters, and so needn't be its lowest without them, or in another method."], "members": [{"member": "Al", "note": "In [Al(H₃SiO₄)(H₂O)₅]²⁺.", "B3LYP-D4": 1.784}, {"member": "Sc", "note": "In [Sc(H₃SiO₄)(H₂O)₅]²⁺.", "B3LYP-D4": 1.937}, {"member": "Ti", "note": "In [Ti(H₃SiO₄)(H₂O)₅]²⁺.", "B3LYP-D4": 1.848}, {"member": "V", "note": "In [V(H₃SiO₄)(H₂O)₅]²⁺.", "B3LYP-D4": 1.861}, {"member": "Cr", "note": "In [Cr(H₃SiO₄)(H₂O)₅]²⁺.", "B3LYP-D4": 1.878}, {"member": "Mn", "note": "In [Mn(H₃SiO₄)(H₂O)₅]²⁺.", "B3LYP-D4": 1.796}, {"member": "Fe", "note": "In [Fe(H₃SiO₄)(H₂O)₅]²⁺.", "B3LYP-D4": 1.843}, {"member": "Co", "note": "In [Co(H₃SiO₄)(H₂O)₅]²⁺.", "B3LYP-D4": 1.858}, {"member": "Ga", "note": "In [Ga(H₃SiO₄)(H₂O)₅]²⁺.", "B3LYP-D4": 1.868}, {"member": "Y", "note": "In [Y(H₃SiO₄)(H₂O)₇]²⁺.", "B3LYP-D4": 2.194}, {"member": "Mo", "note": "In [Mo(H₃SiO₄)(H₂O)₅]²⁺.", "B3LYP-D4": 2.023}, {"member": "In", "note": "In [In(H₃SiO₄)(H₂O)₅]²⁺.", "B3LYP-D4": 2.071}, {"member": "La", "note": "In [La(H₃SiO₄)(H₂O)₇]²⁺.", "B3LYP-D4": 2.398}, {"member": "Ce", "note": "In [Ce(H₃SiO₄)(H₂O)₇]²⁺.", "B3LYP-D4": 2.302}, {"member": "Bi", "note": "In [Bi(H₃SiO₄)(H₂O)₇]²⁺.", "B3LYP-D4": 2.204}]}]}